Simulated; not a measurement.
{"formula": "La3Y5S8", "space_group": "R-3m", "property": "electric field gradients and quadrupole couplings", "method": {"name": "r²SCAN", "program": "dft", "known_error": "In our tests on 74 crystals, 83 quadrupole couplings of various elements lay typically 10% from the measured ones, and within 25% four times in five, though small ones can be far off."}, "notes": ["The gradients are for atoms at rest. Vzz is the tensor's principal value of largest size. A coupling is the size of eQVzz/h, for the isotope's tabulated quadrupole moment Q (Stone, IAEA, INDC(NDS)-0833, 2021). A site's number counts its element's sites in the structure's order."], "structure": {"cell": {"a": 7.959, "c": 19.874}, "sites": [["La", "9d", 0.5, 0, 0.5], ["Y", "3a", 0, 0, 0], ["Y", "3b", 0, 0, 0.5], ["Y", "9e", 0.5, 0, 0], ["S", "6c", 0, 0, 0.2571], ["S", "18h", 0.1622, 0.8378, 0.5881]], "relaxed_in": "r²SCAN", "starting_structure": "a calculated one from the Alexandria database"}, "values": {"sites": {"La": {"Vzz_1e21_V_per_m2": -2.28, "asymmetry": 0.57, "Vzz_axis": "at 48° to its shortest bond (to S)", "isotope": "139La", "quadrupole_coupling_size_MHz": 11.3, "highest_NQR_line_MHz": 2.35}, "Y1": {"Vzz_1e21_V_per_m2": 0.19, "asymmetry": 0.0}, "Y2": {"Vzz_1e21_V_per_m2": -1.02, "asymmetry": 0.0}, "Y3": {"Vzz_1e21_V_per_m2": -0.6, "asymmetry": 0.05}, "S1": {"Vzz_1e21_V_per_m2": -0.24, "asymmetry": 0.0, "isotope": "33S", "quadrupole_coupling_size_MHz": 0.402, "highest_NQR_line_MHz": 0.201}, "S2": {"Vzz_1e21_V_per_m2": 1.88, "asymmetry": 0.13, "isotope": "33S", "quadrupole_coupling_size_MHz": 3.16, "highest_NQR_line_MHz": 1.58}}}, "ground_state": {"method": "r²SCAN", "program": "dft", "energy_above_hull_meV_per_atom": 12, "magnetic_order": "none"}, "notes_on_the_results": {"notes": ["At Y1, Y2, Y3, S1 and S2, a coarser mesh of k-points may change the gradient by up to a quarter, or by 0.04 × 10²¹ V/m² where it is small."]}, "run_times": {"this_property": ["r²SCAN single point with electric field gradients, 2 runs (16 atoms): 9 s (320 k-points) and 12 s (8×8×8 k-mesh) on 16 vCPUs (AMD EPYC)."]}}